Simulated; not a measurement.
{"formula": "Rb3Sr2UO6", "space_group": "C2/m", "property": "magnetic ground state among collinear orders", "method": {"name": "r²SCAN+U (U = 1 eV on uranium)", "program": "dft", "known_error": "On oxides and halides of Ce and uranium we have tested it on only two measured magnets, which are too few to give its error."}, "notes": ["The moments are spins alone, and a site's is that within a sphere whose radius is about 0.4 of its atom's shortest bond.", "The values with spin–orbit coupling rest on a further run, with no atom moved and the spins started along c. All the others leave it out. A small change in an actinide's spin doesn't show that the coupling matters little.", "The moments on uranium are the spins alone, without the orbital moment, which opposes the spin and is usually as large or larger. The real moments on uranium, and their order, may be quite different, or they may vanish.", "In our tests on UO₂, CeO₂ and CeF₃, the gap in r²SCAN+U was about 1 to 3 eV too narrow (against the measured gaps in Chen and Kaltsoyannis, J. Phys. Chem. C 126, 11426, 2022; Lukens et al., Chemical Science, 2023; and Itoh et al., Journal of Luminescence, 2009).", "With spin–orbit coupling a gap in r²SCAN+U is usually too narrow, so it needn't be nearer the real one than the gap without."], "caution": "Some of these results are doubtful; see the notes after them.", "structure": {"cell": {"a": 6.329, "b": 10.949, "c": 6.827, "beta": 107.98}, "sites": [["Rb", "2a", 0, 0, 0], ["Rb", "4g", 0, 0.3303, 0], ["Sr", "4h", 0, 0.1665, 0.5], ["U", "2d", 0, 0.5, 0.5], ["O", "4i", 0.2712, 0, 0.6842], ["O", "8j", 0.2065, 0.3546, 0.6827]], "relaxed_in": "r²SCAN+U (U = 1 eV on uranium)", "starting_structure": "a calculated one from the Alexandria database"}, "values": {"magnetic_order": "ferromagnetic", "kind_of_order_is_decided_in_this_method": false, "net_moment_μB_per_formula_unit": 1.0, "magnetisation_T": 0.052, "site_moments_μB": {"U": 0.91}, "with_spin_orbit": {"sizes_of_spin_moments_μB": {"U": 0.85}, "net_spin_moment_μB_per_formula_unit": 0.94}, "without_it_on_the_same_k_points": {"sizes_of_spin_moments_μB": {"U": 0.91}, "net_spin_moment_μB_per_formula_unit": 1.0}, "list_of_orders": [{"order": "spins opposed in none of the U–U pairs at 6.32 Å and all at 6.83 Å", "energy_meV_per_magnetic_atom": 0.0}, {"order": "parallel spins", "energy_meV_per_magnetic_atom": 0}, {"order": "spins opposed in 2/3 of the U–U pairs at 6.32 Å and none at 6.83 Å", "energy_meV_per_magnetic_atom": 0.1}, {"order": "spins opposed in 2/3 of the U–U pairs at 6.32 Å and all at 6.83 Å", "energy_meV_per_magnetic_atom": 0.1}]}, "ground_state": {"method": "r²SCAN+U", "program": "dft", "energy_above_hull_meV_per_atom": 0}, "notes_on_the_results": {"notes": ["By their coarse meshes of k-points, the list's energies can be several meV off.", "The lowest orders that were compared lie within 1 meV per magnetic atom of each other, so in this method the crystal would order only below about 10 K, if at all, unless other pairs of spins couple more strongly.", "The magnetic order is undecided, since the lowest states are too close to rank with confidence. One of them has opposed spins and no net moment, and the values are for another.", "This is the lowest state found from seven collinear starts. The list's distances and energies, per U, are from rougher runs with fewer k-points, on the structure relaxed from parallel spins. With the full k-points, and relaxed only where that promised a gain, the best other state lies within 0.1 meV per U of it. The gap depends on the order: in r²SCAN+U and on the same k-points, another state, with opposed spins and no net moment, has a gap that is 0.07 eV wider. In the rougher runs, an opposed order at 0.0 meV per U has a gap in r²SCAN+U that is 0.12 eV wider than parallel spins'. The list leaves out the state without moments, which lies at +851.", "The electrons with a U may settle in several states, and this is the lowest that a search found in this cell."]}}